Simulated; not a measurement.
{"formula": "PdAuF6", "space_group": "P2_1/c", "property": "magnetic ground state among collinear orders", "method": {"name": "r²SCAN", "program": "dft", "known_error": "On insulators without a U in our tests, it told rightly whether a magnet has a net moment or is an antiferromagnet in 124 of 135, missed measured ordered moments by 0.4 μB on average, and gave an order to 9 of 22 that really have none. Its competing phases and elements may have used any of our builds. Put on one zero, their energies agreed within 0.13 meV per atom in nine of ten, but about one magnetic run in fifty ended in another state."}, "notes": ["The moments are spins alone, and a site's is that within a sphere whose radius is about 0.4 of its atom's shortest bond.", "A label such as F2 counts that element's sites, in the structure's order.", "The values with spin–orbit coupling rest on a further run, with no atom moved and the spins started along c. All the others leave it out.", "With spin–orbit coupling a gap in r²SCAN is usually too narrow, so it needn't be nearer the real one than the gap without."], "caution": "Some of these results are doubtful; see the notes after them.", "structure": {"cell": {"a": 5.004, "b": 5.405, "c": 10.248, "beta": 125.36}, "sites": [["Pd", "2a", 0, 0, 0], ["Au", "2d", 0.5, 0, 0.5], ["F", "4e", 0.0678, 0.0529, 0.2017], ["F", "4e", 0.2451, 0.692, 0.0773], ["F", "4e", 0.4054, 0.176, 0.078]], "relaxed_in": "r²SCAN", "starting_structure": "a calculated one from the Alexandria database"}, "values": {"magnetic_order": "antiferromagnetic", "kind_of_order_is_decided_in_this_method": true, "net_moment_μB_per_formula_unit": 0.0, "site_moments_μB": {"Pd": [0.11, -0.11], "Au": [0.52, -0.52], "F2": [0.08, -0.08], "F3": [0.08, -0.08]}, "with_spin_orbit": {"sizes_of_spin_moments_μB": {"Au": 0.49}}, "without_it_on_the_same_k_points": {"sizes_of_spin_moments_μB": {"Au": 0.52}}, "list_of_orders": [{"order": "the ground state's order (spins opposed in none of the Au–Au pairs at 5.00 Å, all at 5.38 Å and none at 5.40 Å)", "energy_meV_per_magnetic_atom": -1.2}, {"order": "spins opposed in none of the Au–Au pairs at 5.00 Å, half at 5.38 Å and none at 5.40 Å", "energy_meV_per_magnetic_atom": -0.7}, {"order": "spins opposed in all of the Au–Au pairs at 5.00 Å, half at 5.38 Å and all at 5.40 Å", "energy_meV_per_magnetic_atom": -0.5}, {"order": "parallel spins", "energy_meV_per_magnetic_atom": 0}]}, "ground_state": {"method": "r²SCAN", "program": "dft", "energy_above_hull_meV_per_atom": 60}, "notes_on_the_results": {"notes": ["By their coarse meshes of k-points, the list's energies can be several meV off.", "Another structure of this formula, one built by analogy with a form of AgPdF₆, in space group P-1, lies 6 meV per atom below the crystal.", "Spins are parallel out to 5.00 Å, and opposed in all of the Au–Au pairs at 5.38 Å and in none at 5.40 Å. The spins form alternating (001) layers, 4.2 Å apart.", "This is the lowest state found from 15 collinear starts. The list's distances and energies, per Au, are from rougher runs with fewer k-points, on the structure relaxed from parallel spins. With the full k-points, and relaxed only where that promised a gain, this state lies 1.2 meV per Au below parallel spins. Relaxing this order promised next to no gain, so its structure is the one to which the parallel start relaxed. The list leaves out further states, from +3.0 up.", "Without a U, the gap in r²SCAN of a compound with moments on an open d shell can be several times too narrow."]}}